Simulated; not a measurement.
{"formula": "BaSr2O3", "space_group": "P-3m1", "property": "lattice thermal conductivity", "of": {"temperature_K": 300}, "method": {"name": "the phonons' Boltzmann equation with three-phonon, four-phonon and isotope scattering, and wave-like tunnelling between branches, on forces from r²SCAN", "program": "The DFT code, phono3py 4.13 and FourPhonon 1.3, with our own scripts for the force constants", "known_error": "In our test of r²SCAN near 300 K on 44 crystals that are bonded in three dimensions, it lay typically 13% above single crystals' measured values and 50% above polycrystals', and one in ten was off by a factor of 2."}, "notes": ["Ba and Sr are ordered here on sites with like surroundings, over which a real sample may mix them at random. The conductivity is the ordered model's. Scattering by disorder is left out, so the disordered alloy's may be several times lower, above all where it mixes unlike masses.", "The conductivity is a mean over directions, for the perfect lattice as it is at 0 K, whether or not that survives to this temperature.", "The force constants were fitted to the forces in 124 randomly displaced supercells, with Born charges found by perturbation theory with r²SCAN.", "The strongest bonds set the cubic forces' share, which says little of a loosely held atom.", "The carriers' medians are weighted by the heat that each mode carries, and that of the free path needn't be the product of the other two. These medians follow whichever modes still carry the heat, so more scattering can raise them.", "Branches are counted from the lowest at each wavevector.", "The phonons' mesh has 2,023 wavevectors, and a listed mode's share of the heat is that of all its equivalent wavevectors together. The modes nearest Γ also stand for the longer waves that the mesh misses, so their shares, and those of the lowest frequencies, depend on the mesh.", "Tunnelling between branches is in the conductivity, and is left out of the shares of the heat and of the medians.", "The grains' walls are taken to scatter every phonon. The values by axis within one grain have the bulk crystal's tunnelling.", "Wavevectors q are in the reciprocal axes of the conventional cell.", "The remaining notes are on the crystal's structure and ground state.", "The gap in r²SCAN is typically 20 to 30% too narrow, by our tests."], "values": {"conductivity_W_per_m_K": 4.2, "conductivity_by_axis_W_per_m_K": {"a": 4.2, "b": 4.2, "c": 4.2}, "isotopically_pure_conductivity_W_per_m_K": 4.2, "conductivity_in_100_nm_grains_W_per_m_K": 3.0, "conductivity_by_axis_within_one_100_nm_grain_W_per_m_K": {"a": 3.2, "b": 3.2, "c": 2.6}, "frequency_below_which_heat_is_carried_in_100_nm_grains_cm-1": {"50%": 83, "90%": 254}, "percent_of_heat_by_the_lowest_three_branches_in_100_nm_grains": 52, "lattice_thermal_diffusivity_mm2_per_s": 2.1, "isochoric_heat_capacity_MJ_per_m3_K": 2.05, "heat_carriers": {"median_free_path_nm": 19, "median_speed_km_per_s": 2.6, "median_lifetime_ps": 8.7, "percent_of_heat_capacity_that_carries_half_the_heat": 1.4}, "frequency_below_which_heat_is_carried_cm-1": {"50%": 61, "90%": 207}, "percent_of_heat_by_frequency_cm-1": {"0 to 50": 40, "50 to 100": 32, "100 to 150": 15, "150 to 200": 3, "200 to 250": 3, "250 to 300": 1, "300 to 350": 2, "over 350": 4}, "percent_of_heat_by_branch": {"1": 18, "2": 23, "3": 23, "4": 9, "5": 4, "6": 5, "7 to 18": 18}, "modes_that_carry_the_most_heat": [{"branch": 3, "at": "q = (0, 0, 1/7)", "equivalent_wavevectors": 2, "frequency_cm-1": 27, "speed_km_per_s": 5.3, "lifetime_ps": 110, "percent_of_heat": 4.8}, {"branch": 1, "at": "q = (1/17, 0, 1/7)", "equivalent_wavevectors": 6, "frequency_cm-1": 23, "speed_km_per_s": 2.7, "lifetime_ps": 120, "percent_of_heat": 3.9}, {"branch": 3, "at": "q = (1/17, 0, 0)", "equivalent_wavevectors": 6, "frequency_cm-1": 31, "speed_km_per_s": 5.1, "lifetime_ps": 27, "percent_of_heat": 3.7}, {"branch": 2, "at": "q = (1/17, 0, 1/7)", "equivalent_wavevectors": 6, "frequency_cm-1": 23, "speed_km_per_s": 2.8, "lifetime_ps": 110, "percent_of_heat": 3.7}, {"branch": 3, "at": "q = (0, 1/17, 1/7)", "equivalent_wavevectors": 6, "frequency_cm-1": 41, "speed_km_per_s": 5.0, "lifetime_ps": 31, "percent_of_heat": 3.4}, {"branch": 1, "at": "q = (1/17, 0, 0)", "equivalent_wavevectors": 6, "frequency_cm-1": 18, "speed_km_per_s": 2.9, "lifetime_ps": 38, "percent_of_heat": 1.7}, {"branch": 1, "at": "q = (0, 1/17, 1/7)", "equivalent_wavevectors": 6, "frequency_cm-1": 23, "speed_km_per_s": 2.9, "lifetime_ps": 46, "percent_of_heat": 1.6}, {"branch": 3, "at": "q = (1/17, 0, 1/7)", "equivalent_wavevectors": 6, "frequency_cm-1": 43, "speed_km_per_s": 5.1, "lifetime_ps": 13, "percent_of_heat": 1.5}], "heat_capacity_weighted_anharmonic_linewidth_percent_of_frequency": 3.8, "cubic_forces_at_classical_thermal_displacements_percent_of_harmonic": 16, "four_phonon_percent_of_heat_carrying_phonons_scattering": 10, "tunnelling_percent_of_conductivity": 6}, "structure": {"cell": {"a": 3.731, "c": 9.195}, "sites": [["Ba", "1a", 0, 0, 0], ["Sr", "2d", "1/3", "2/3", 0.3404], ["O", "1b", 0, 0, 0.5], ["O", "2d", "1/3", "2/3", 0.8189]], "relaxed_in": "r²SCAN", "starting_structure": "a calculated one from the Open Quantum Materials Database"}, "ground_state": {"method": "r²SCAN", "program": "dft", "energy_above_hull_meV_per_atom": 20, "magnetic_order": "none"}, "notes_on_the_results": {"notes": ["The conductivity would be 11% higher without four-phonon scattering, and 1% lower in the relaxation-time approximation.", "Our own correction for the longest sound waves, which phono3py's mesh samples poorly, gives 10% of the conductivity.", "Tunnelling isn't calculated again for the mean values without four-phonon scattering, with one isotope of each element and in grains, but is held at 0.26 W/(m K).", "By the fitted force constants, the lowest optical mode at Γ is 67 cm⁻¹, moving the atoms mostly perpendicular to c, with 61% of its kinetic energy on Ba and 36% on Sr; and the lowest mode of the waves that double the cell, at A, is 45 cm⁻¹, moving the atoms mostly perpendicular to c, with 87% of its kinetic energy on Ba and 10% on Sr.", "A separate calculation of its harmonic spectrum, by frozen waves, found no imaginary mode at its own wavevectors."]}, "run_times": {"this_property": ["Drawing of randomly displaced supercells: 1 s on 4 vCPUs (Intel Xeon).", "r²SCAN single point, 128 runs: from 7 s (18 atoms, 2×2×2 k-mesh) to 20 s (30 atoms, 8 k-points) on 4 vCPUs (AMD EPYC), summing to 27 min.", "r²SCAN DFPT permittivity and Born charges with their ground state (6 atoms, 72 k-points, further k-points of its own for the field's response): 12 s on 4 vCPUs (Intel Xeon 6975P-C).", "phono3py and FourPhonon, phonon Boltzmann transport with three-phonon scattering and randomly sampled four-phonon processes, after a fit of force constants to given forces (6 atoms, 2,023 three-phonon q-points): 2.2 min on 16 vCPUs (Intel Xeon).", "Together these used 2.4 vCPU-hours."]}}